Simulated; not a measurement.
{"what": "The least recoil energy that knocks N off a surface, as in sputtering and in the ion step of plasma atomic layer etching", "surface": "bare Mo(100), then modified (added N: 12 in the cell, or 15.2 per nm²)", "kick": "It's given to the N atom, along the outward normal.", "series": "Other records change the material, its ending, the modifier, its coverage, the kicked atoms or the angle.", "method": "Born–Oppenheimer molecular dynamics in plane-wave PAW DFT, with r²SCAN in VASP, a cutoff of 400 eV and no dipole correction. It has a shifted 2×2 mesh, Gaussian smearing of 0.2 eV, whose free energy it follows, and the PAW files Mo and N.", "search": "The kicked atoms are given one common velocity, and the rest start still, at 0 K. Velocity Verlet moves them on VASP's forces, with no thermostat and a time step that keeps each move under about 0.1 Å. As bonds stretch, the electrons are solved again from spin-polarised starts, and a lower state is taken. A trial near the threshold then goes back to about where that state became the lower. The energy that it still gains is added to the outward motion of the kicked atoms and their ligands. A trial ends once the leading atom has turned back, or has come clear, with whatever it carries, by 2.5 Å more than the covalent radii's sum and at least 4 Å, or by 0.8 Å less once it's over the whole slab and pulled by under 0.2 eV/Å. One that does neither in 1.6 ps or 700 steps, or that nears the slab's next image, counts as not leaving. One that is clear counts as leaving if it has energy to spare. That is its kinetic energy along the normal, less the binding that remains and the numerical drift of the total energy, of which a hot molecule, or one with atoms that weren't kicked, is charged only its rise's share. The binding comes from the slab and the fragment calculated apart, each neutral and as it stands. Kicks are tried until one that takes it off and one that doesn't lie within 6%. That assumes that a stronger kick never does less, which can fail where the atom runs into others or can take them with it. Where that seemed likely, a weaker kick was tried too.", "limits": "This is one site and one direction, and counts only the first flight. What leaves is taken to be neutral, and the electrons stay in their lowest state that was found. Their total spin is free to change, which a real flight may be too quick for, and would then cost more. There are no vibrations, which would spread the threshold, and no spin–orbit coupling, which would lower it for a heavy open-shell atom. It isn't the ion energy at which sputtering begins, since an ion passes on only part of its energy, and that has to be turned outwards.", "check_against_measurements": "Three thresholds in r²SCAN were checked against electron-beam damage. A threshold's largest part is the energy to free an atom, which was checked by 24 elements' cohesive energies, without zero-point or spin–orbit terms. In r²SCAN those are a mean of 0.36 eV (6%) off, and the differences between elements 0.51 eV (25%), of which 94% have the right sign. The three thresholds meet the marks that were set beforehand, but those differences miss theirs, of 20%, so a comparison between elemental solids is rough. Its bonds to other elements weren't checked.", "slab": "Mo₅₆N₁₂, over 79 Å². The slab was cut from the bulk crystal, with 7 atomic layers. The lowest 2 are held at the bulk's places. The modified layer is the lowest, in r²SCAN+rVV10 in our DFT code, of those that learned potentials proposed after 16,273 trial structures. A plasma leaves a layer that is less ordered, and often thicker. Its lattice is r²SCAN+rVV10's, from our DFT code. Its free atoms were relaxed in r²SCAN in VASP, to a largest force of 0.03 eV/Å.", "threshold_in_r²SCAN": {"eV": 8.08, "between_eV": [7.866, 8.299], "found": "as the middle of those two kicks, to within 2.7%", "the_N_leaves_just_above_it_as": "N", "ratio_to_the_frozen_removal_energy": 1.04}, "the_kicked_atoms": {"about": "In r²SCAN, before the kick. Bonds are judged by distance, up to 1.25 times the covalent radii's sum, but none is counted between a compound's cations, and only one for an H on a non-metal. Bader's charges scatter by about 0.1 e between like atoms.", "kicked_mass_Da": 14.0, "depth_of_the_N_under_the_highest_atom_Å": 0.0, "bonds_to_the_rest_Å": {"N–Mo": [1.98, 1.99, 2.06]}, "Bader_charges_e": {"the_kicked_N": -1.19, "mean_of_the_atoms_that_hold_it": {"Mo": 1.17}}}, "frozen_removal_energy": {"about": "The energy to take the kicked atoms far away with every atom frozen, theirs and the slab's, as single points on the r²SCAN structure. The slab and the free atoms are each neutral, and each the lowest that a few starting spins led to. The other methods start from r²SCAN's electronic states, and only rVV10 has long-range dispersion. Nothing relaxes, so it's more than a desorption energy.", "eV": {"r²SCAN": 7.8, "r²SCAN+rVV10": 7.9, "PBEsol": 8.55, "RPBE": 7.55}, "the_methods": "agree that it costs energy", "spread_eV": 1.0, "spread_%_of_r²SCAN's": 12.8, "moments_in_r²SCAN_μB": {"free N": 3, "the slab that is left": 0.0}}, "trials_in_r²SCAN": [{"kick_eV": 7.866, "outcome": "the N turned back", "after_fs": 101, "steps_calculated": 51, "highest_rise_Å": 2.4, "gained_by_changes_of_spin_state_eV": 0.02, "drift_of_the_total_energy_%_of_the_kick": -1.0}, {"kick_eV": 8.299, "outcome": "N leaves", "after_fs": 66, "steps_calculated": 40, "highest_rise_Å": 2.89, "kinetic_energy_along_the_normal_eV": 0.35, "spare_eV": 0.16, "drift_of_the_total_energy_%_of_the_kick": -0.6}, {"kick_eV": 11.22, "outcome": "N leaves", "after_fs": 35, "steps_calculated": 37, "highest_rise_Å": 2.94, "kinetic_energy_along_the_normal_eV": 3.39, "binding_that_remains_eV": 0.14, "spare_eV": 3.25, "gained_by_changes_of_spin_state_eV": 0.04, "drift_of_the_total_energy_%_of_the_kick": 0.0}], "the_slowest_flight_that_left": {"about": "In r²SCAN, after the kick of 8.299 eV. The rise, the kinetic energy and the pull are along the normal, for the centre of mass of the kicked atoms with any ligands that hung on them, less any that have broken away. Their moment is that within the PAW spheres, which hold only part of it.", "columns": ["fs", "rise_Å", "kinetic_energy_eV", "the_cell's_potential_energy_eV", "pull_back_eV_per_Å", "moment_μB"], "rows": [[5.23, 0.54, 6.44, 1.86, 5.81, 0.0], [11.76, 1.06, 3.17, 5.06, 6.07, 0.0], [21.47, 1.58, 1.4, 6.75, 2.11, 1.39], [32.94, 2.01, 0.78, 7.34, 0.95, 1.65], [52.46, 2.56, 0.45, 7.64, 0.33, 1.81]], "hardest_pull_eV_per_Å": 6.38, "at_a_rise_of_Å": 0.89, "as_N_comes_clear": {"angle_from_the_normal_deg": 24, "kinetic_energy_of_its_sideways_motion_eV": 0.07, "kinetic_energy_of_the_slab_eV": 0.21, "largest_move_of_an_atom_of_the_slab_Å": 0.16}}, "least_energy_of_a_particle_that_could_give_the_kick": {"about": "By the kinematics of one elastic head-on collision, from the r²SCAN threshold. They hold only for one direct hit from behind the atom, as by an electron that has crossed a thin foil, and aren't thresholds for a plasma's ions.", "an_ion_eV": {"He": 11.7, "Ne": 8.35, "Ar": 10.5, "Kr": 16.5, "Xe": 23.2}, "an_electron_keV": 49.2}, "tests_of_the_method": {"The frozen removal energy in r²SCAN on a shifted 4×4 mesh": {"eV": 7.79, "difference_eV": -0.01, "difference_%": -0.1}}, "structure": {"about": "In Å, with atoms counted from 0.", "cell": [[8.893, 0.0, 0.0], [0.0, 8.893, 0.0], [0.0, 0.0, 25.1]], "symbols": ["Mo", "Mo", "Mo", "Mo", "Mo", "Mo", "Mo", "Mo", "Mo", "Mo", "Mo", "Mo", "Mo", "Mo", "Mo", "Mo", "Mo", "Mo", "Mo", "Mo", "Mo", "Mo", "Mo", "Mo", "Mo", "Mo", "Mo", "Mo", "Mo", "Mo", "Mo", "Mo", "Mo", "Mo", "Mo", "Mo", "Mo", "Mo", "Mo", "Mo", "Mo", "Mo", "Mo", "Mo", "Mo", "Mo", "Mo", "Mo", "Mo", "Mo", "Mo", "Mo", "Mo", "Mo", "Mo", "Mo", "N", "N", "N", "N", "N", "N", "N", "N", "N", "N", "N", "N"], "positions": [[0.0, 2.223, 2.0], [2.223, 4.446, 2.0], [0.0, 6.67, 2.0], [2.223, 0.0, 2.0], [4.446, 2.223, 2.0], [6.67, 4.446, 2.0], [4.446, 6.67, 2.0], [6.67, 0.0, 2.0], [0.0, 0.0, 3.572], [2.223, 2.223, 3.572], [0.0, 4.446, 3.572], [2.223, 6.67, 3.572], [4.446, 0.0, 3.572], [6.67, 2.223, 3.572], [4.446, 4.446, 3.572], [6.67, 6.67, 3.572], [-0.002, 6.671, 5.092], [2.224, 0.001, 5.146], [0.002, 2.221, 5.157], [2.223, 4.446, 5.081], [-0.006, 4.435, 6.692], [2.229, 6.682, 6.694], [-0.015, 0.003, 6.703], [2.211, 2.208, 6.717], [-0.035, 2.224, 8.361], [2.271, 4.445, 8.098], [0.047, 6.64, 8.133], [2.227, -0.002, 8.313], [0.041, -0.039, 9.869], [2.175, 2.175, 9.868], [0.06, 4.38, 10.078], [2.197, 6.705, 9.989], [-0.845, 7.099, 12.092], [2.413, 0.048, 11.75], [-0.023, 2.217, 11.717], [2.23, 4.924, 12.056], [4.448, 11.112, 5.156], [6.68, 4.448, 5.12], [4.456, 6.672, 5.104], [6.671, 8.897, 5.166], [4.442, 8.897, 6.716], [6.664, 11.111, 6.724], [4.455, 4.432, 6.691], [6.662, 6.688, 6.692], [4.445, 6.657, 8.181], [6.675, 8.912, 8.353], [4.444, 11.101, 8.337], [6.66, 4.478, 8.19], [4.306, 4.347, 10.032], [6.75, 6.735, 9.88], [4.407, 8.801, 9.913], [6.546, 11.269, 9.888], [4.205, 10.97, 11.735], [7.157, 4.215, 12.1], [5.47, 6.999, 12.086], [6.701, 9.137, 11.532], [2.217, 6.807, 12.116], [0.045, 6.654, 10.24], [2.101, 4.372, 10.145], [6.371, 4.492, 10.261], [-4.892, 4.097, 12.134], [4.51, 6.591, 10.275], [0.009, 0.13, 11.934], [-2.03, 5.884, 13.124], [4.457, 8.808, 12.052], [6.477, 2.278, 12.05], [0.315, 4.187, 12.255], [2.085, 2.005, 11.935]], "held_atoms": [0, 1, 2, 3, 4, 5, 6, 7, 8, 9, 10, 11, 12, 13, 14, 15], "kicked_atoms": [63], "direction_of_the_kick": [0, 0, 1], "moves_of_over_0.2_Å_by_the_end_of_the_trial_at_8.299_eV": {"N 63": [0.25, 0.36, 2.89]}}, "run_times": ["r²SCAN relaxation in VASP (68 atoms): 2,401 s on 32 vCPUs (AMD EPYC).", "single point in VASP (r²SCAN), 6 runs (67 to 68 atoms): 313 to 1,175 s each on 32 vCPUs (AMD EPYC, Intel Xeon).", "single points of a free atom or molecule in VASP, in several spin states (r²SCAN) (1 atoms): 18 s on 16 vCPUs (AMD EPYC).", "a leg of a r²SCAN trajectory in VASP, 8 runs (68 atoms): 1,516 to 6,846 s each on 32 vCPUs (AMD EPYC, Intel Xeon).", "single points in VASP (r²SCAN, r²SCAN+rVV10, PBEsol, RPBE), 2 runs (67 to 68 atoms): 269 to 374 s each on 32 vCPUs (AMD EPYC).", "single points of a free atom or molecule in VASP, in several spin states (r²SCAN, r²SCAN+rVV10, PBEsol, RPBE) (1 atoms): 28 s on 16 vCPUs (AMD EPYC).", "r²SCAN single point in VASP, with Bader's charges by critic2 (68 atoms): 259 s on 32 vCPUs (AMD EPYC)."]}